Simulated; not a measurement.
{"title": "Ti dissolved in RhSi", "series": ["Guests in RhSi, between the sites", "Guests in RhSi, on the Rh site", "Guests in RhSi, on the Si site", "Ti in silicides, between the sites", "Ti in silicides, on a metal's site", "Ti in silicides, on a non-metal's site"], "method": "Plane-wave PAW DFT in our DFT code, in a neutral periodic cell of the ideal crystal, of fixed size, at 0 K, with no zero-point energy or spin–orbit coupling. The learned potential PET-OMat-S 1.0 proposed starting structures, and gives none of the values. r²SCAN relaxed them with quicker settings: a 2×2×2 k-mesh, a smearing of 0.2 eV, coarser grids, larger cores for a host's late metals, and plane waves that fade out around 390 eV. r²SCAN's energies are single points at those structures, on a 6×6×5 mesh (interpolated from a coarser one) with that cutoff at 450 eV and a search for lower electronic and magnetic states, and are extrapolated from a smearing of 0.1 eV to none. PBEsol, RPBE and optB86b-vdW gave single points on the coarse mesh, with spin only where r²SCAN has moments and with those structures stretched to each one's own lattice, and take r²SCAN's correction for the mesh.", "definitions": "A solution energy is that of putting one guest atom in the crystal, and is positive where that costs energy. The guest comes from hexagonal close-packed Ti. A removed host atom goes to a reservoir at either of two limits. Each is where the host meets that pure element (face-centred cubic Rh; diamond-cubic Si) or, if that comes first, where the other element's vacancies cost nothing. Each method has its own limits, which are named as in r²SCAN. These are outer bounds, which ignore antisites, the host's other compounds and any that the guest would form. A relaxation volume is by how much the defect would swell the crystal at a fixed shape (which the bulk modulus also assumes), from the cell's pressure. The strain energy is roughly what that swelling would take off the solution energy, and hasn't been taken off. A route's highest saddle includes the making of any vacancy, and so is its activation energy in equilibrium, along its easiest direction. Routes and sites that aren't listed aren't compared, and may be lower.", "known_errors": "These solution energies haven't been checked against measurements. Interstitials' barriers in compounds haven't been checked against measurements. In compounds, activation energies were on average 51% off the measured ones, and 9 of 10 were too high. That misses our mark for the values. In tests, a final mesh 1.6 times as dense moved 9 solution energies by 0.03 eV on average (0.9% of their size, and 0.06 eV at most). Cells of twice the size moved 15 solution energies by 0.05 eV on average (1.4% of their size, and 0.19 eV at most). VASP in our DFT code's place moved 9 solution energies by 0.01 eV on average (0.3% of their size, and 0.03 eV at most).", "doubts": ["Some of these results are doubtful; see the notes after them."], "host": {"name": "RhSi", "structure": "MnP type", "space_group": "Pnma (62)", "r²SCAN lattice constants, Å": [5.545, 3.092, 6.376], "r²SCAN bulk modulus, GPa": 218, "supercell": "96 sites, at least 11.26 Å from their images", "formation energy, eV per atom": {"r²SCAN": -0.85, "PBEsol": -0.88, "RPBE": -0.79, "optB86b-vdW": -0.78}, "r²SCAN mean Bader charges, e": {"Rh": -0.81, "Si": 0.81}, "r²SCAN chemical potentials, in eV from the pure elements'": {"Rh-rich": {"Rh": 0.0, "Si": -1.69}, "Si-rich": {"Rh": -1.69, "Si": 0.0}}}, "sites": {"on the Rh site": {"solution energy, eV": {"against pure Rh": {"r²SCAN": 1.06, "PBEsol": 1.09, "RPBE": 0.99, "optB86b-vdW": 0.94}, "Rh-rich": {"r²SCAN": 1.06, "PBEsol": 1.09, "RPBE": 0.99, "optB86b-vdW": 0.94}, "Si-rich": {"r²SCAN": -0.63, "PBEsol": -0.68, "RPBE": -0.59, "optB86b-vdW": -0.63}}, "agreement": "r²SCAN, PBEsol, RPBE and optB86b-vdW put its value against pure Rh from 0.94 to 1.09 eV, a spread of 14% of r²SCAN's value.", "in r²SCAN": {"guest's nearest atoms' distances, Å": {"Si": [2.52, 2.52, 2.55, 2.57, 2.6, 2.6], "Rh": [2.72, 2.85, 2.86, 2.86, 3.07, 3.07]}, "guest's Bader charge, e": 1.41, "guest's Bader volume, Å³": 9.4, "guest's moment, μB": 0.0, "relaxation volume, Å³": 4.3, "those distances in the perfect crystal, Å": {"Si": [2.41, 2.41, 2.42, 2.47, 2.51, 2.51], "Rh": [2.84, 2.84, 3.01, 3.01, 3.09, 3.09]}, "guest's distance from the site, Å": 0.1, "largest move of a host atom, Å": 0.17, "strain energy of the fixed cell, eV": 0.01, "atoms around the guest (x y z from it, Å)": "Si -1.06 -1.53 1.70; Si -1.06 1.53 1.70; Si -1.92 0.00 -1.68; Si 0.91 0.00 2.40; Si 1.80 -1.66 -0.88; Si 1.80 1.66 -0.88; Rh 2.65 0.00 0.62; Rh -2.77 0.00 0.65; Rh -0.06 -1.49 -2.44; Rh -0.06 1.50 -2.44; Rh -0.02 3.07 0.11; Rh -0.02 -3.07 0.11"}}, "on the Si site": {"solution energy, eV": {"against pure Si": {"r²SCAN": 0.99, "PBEsol": 1.25, "RPBE": 0.98, "optB86b-vdW": 0.95}, "Rh-rich": {"r²SCAN": -0.71, "PBEsol": -0.52, "RPBE": -0.6, "optB86b-vdW": -0.62}, "Si-rich": {"r²SCAN": 0.99, "PBEsol": 1.25, "RPBE": 0.98, "optB86b-vdW": 0.95}}, "agreement": "r²SCAN, PBEsol, RPBE and optB86b-vdW put its value against pure Si from 0.95 to 1.25 eV, a spread of 30% of r²SCAN's value.", "in r²SCAN": {"guest's nearest atoms' distances, Å": {"Rh": [2.44, 2.44, 2.49, 2.53, 2.56, 2.56], "Si": [2.73, 2.73, 3.1, 3.1]}, "guest's Bader charge, e": 1.51, "guest's Bader volume, Å³": 9.1, "guest's moment, μB": 0.0, "relaxation volume, Å³": 5.1, "those distances in the perfect crystal, Å": {"Rh": [2.41, 2.41, 2.42, 2.47, 2.51, 2.51], "Si": [2.66, 2.66, 3.09, 3.09]}, "guest's distance from the site, Å": 0.06, "largest move of a host atom, Å": 0.12, "strain energy of the fixed cell, eV": 0.01, "atoms around the guest (x y z from it, Å)": "Rh -1.07 1.59 1.50; Rh -1.07 -1.59 1.50; Rh 1.78 0.00 -1.74; Rh -1.03 0.00 -2.31; Rh 1.75 1.66 0.88; Rh 1.75 -1.66 0.88; Si -2.10 1.55 -0.78; Si -2.10 -1.55 -0.78; Si -0.02 3.10 -0.06; Si -0.02 -3.10 -0.06"}}, "added, as an interstitial": {"solution energy, eV": {"r²SCAN": 2.47, "PBEsol": 2.85, "RPBE": 2.46, "optB86b-vdW": 2.52}, "agreement": "r²SCAN, PBEsol, RPBE and optB86b-vdW put it from 2.46 to 2.85 eV, a spread of 16% of r²SCAN's value.", "in r²SCAN": {"form": "The guest lies off the sites, 1.13 Å from the nearest. Empty or shared site: Si (1.1 Å from the guest). An atom of Si (2.5 Å from the guest) lies off the sites, 2.3 Å from an atom of Rh.", "guest's nearest atoms' distances, Å": {"Rh": [2.27, 2.35, 2.43, 2.56], "Si": [2.52, 2.7, 2.78, 2.92]}, "guest's Bader charge, e": 1.49, "guest's Bader volume, Å³": 8.9, "guest's moment, μB": 0.0, "relaxation volume, Å³": 19.8, "atoms around the guest (x y z from it, Å)": "Rh 1.21 -1.86 -0.46; Rh 1.12 2.03 -0.35; Rh -1.70 -1.73 0.20; Si -0.11 1.48 2.04; Rh -1.70 1.89 0.25; Si -0.67 -1.53 -2.12; Si -0.67 1.73 -2.07; Si -2.66 0.09 -1.21; Rh 1.06 0.12 -2.84; Si 2.80 0.08 -1.23; Si 2.10 -1.50 1.79; Rh -1.69 0.00 2.79; Si 0.07 -3.12 1.16; Si 2.27 1.60 1.87", "strain energy of the fixed cell, eV": 0.2}}}, "compared": {"Rh-rich": {"lowest of these sites": {"r²SCAN": "Si site", "PBEsol": "Si site", "RPBE": "Si site", "optB86b-vdW": "Si site"}, "each route's highest saddle over the guest on its lowest site, eV": {"as an interstitial": {"r²SCAN": 3.76, "PBEsol": 3.76, "RPBE": 3.46, "optB86b-vdW": 3.51}, "by Rh vacancies": {"r²SCAN": 7.3, "PBEsol": 7.23, "RPBE": 6.77, "optB86b-vdW": 6.96}}, "lowest of these routes": {"r²SCAN": "as an interstitial", "PBEsol": "as an interstitial", "RPBE": "as an interstitial", "optB86b-vdW": "as an interstitial"}}, "Si-rich": {"lowest of these sites": {"r²SCAN": "Rh site", "PBEsol": "Rh site", "RPBE": "Rh site", "optB86b-vdW": "Rh site"}, "each route's highest saddle over the guest on its lowest site, eV": {"as an interstitial": {"r²SCAN": 3.68, "PBEsol": 3.92, "RPBE": 3.45, "optB86b-vdW": 3.52}, "by Rh vacancies": {"r²SCAN": 3.84, "PBEsol": 3.85, "RPBE": 3.6, "optB86b-vdW": 3.83}}, "lowest of these routes": {"r²SCAN": "as an interstitial", "PBEsol": "by Rh vacancies", "RPBE": "as an interstitial", "optB86b-vdW": "as an interstitial"}}}, "notes_on_the_results": {"doubts": ["The route by Rh vacancies has doubts, which its own record lists."]}, "run_times": ["r²SCAN relaxation of the perfect supercell, in our DFT code (96 atoms): 36 s on 16 vCPUs (AMD EPYC).", "r²SCAN single points at the full cutoff, on the fine mesh with a search for lower electronic states, and on the coarse mesh, in our DFT code, 9 runs (96 to 97 atoms): 28 to 65 s each on one H100.", "single points in PBEsol, RPBE, optB86b-vdW, in our DFT code, 4 runs (96 to 97 atoms): 8 to 29 s each on one H100.", "relaxations of a reference crystal or molecule in each functional, in our DFT code, 8 runs (1 to 8 atoms): 6 to 69 s each on 8 vCPUs (AMD EPYC).", "a search for single sites' forms with the learned potential PET-OMat-S 1.0, which only proposes structures, 2 runs (96 atoms): 42 to 68 s each on 4 vCPUs (AMD EPYC, Intel Xeon).", "r²SCAN relaxations of one site, in our DFT code, 2 runs (96 atoms): 104 to 147 s each on 8 vCPUs (AMD EPYC 9755, Intel Xeon 6975P-C).", "a search for forms and paths with the learned potential PET-OMat-S 1.0, which only proposes structures (97 atoms): 609 s on 8 vCPUs (Intel Xeon).", "a stretch of the search for the lowest path, which is many r²SCAN relaxations and elastic bands, in our DFT code (97 atoms): 697 s on one H100."]}